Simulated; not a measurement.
{"formula": "RbCrV2O7", "space_group": "P2/c", "property": "refractive index and optical absorption", "method": {"name": "r²SCAN+U by independent particles, moved to HSE06's gap, without excitons, local fields, phonons or spin–orbit coupling", "program": "dft", "known_error": "We have no test on magnets, and in our tests on 54 other crystals with direct gaps over 1.2 eV, it missed the refractive index measured below the gap by 3% on average."}, "notes": ["In a magnet one shift for all transitions is crude, and those within an ion's own shell, which colour many such crystals, are missing.", "The onsets share the error of HSE06's gap. In our tests on 44 magnetic insulators of 3d metals, HSE06 missed the measured gap, mostly an edge of absorption, by 0.7 eV on average, and was usually too wide.", "The remaining notes are on the crystal's structure and ground state.", "In our tests on oxides, the gap in r²SCAN with a U missed measured ones by 0.5 eV on average, and was about as often too wide as too narrow.", "r²SCAN+U can choose the wrong magnetic order, or give one to a crystal that really has none."], "caution": "The crystal's structure or ground state is in some doubt; see the notes after the results.", "values": {"refractive_index_at_long_wavelengths": 2.13, "electronic_permittivity": 4.55, "refractive_index_at_589_nm": 2.21, "refractive_index_at_589_nm_by_polarisation": {"at 48° from c": 2.11, "at 36° from a": 2.2, "along b": 2.32}, "birefringence_at_long_wavelengths": 0.182, "birefringence_at_589_nm": 0.212, "abbe_number": 18, "onset_of_direct_absorption_at_1_per_μm_eV": 3.39, "onset_above_band_gap_eV": 0.27, "onset_of_direct_absorption_at_10_per_μm_eV": 3.5, "direct_absorption_at_589_nm_per_μm": 0, "efficiency_of_an_ideal_solar_cell_0.5_μm_thick_by_direct_absorption_percent": 1.7}, "structure": {"cell": {"a": 8.411, "b": 4.868, "c": 6.865, "beta": 101.07}, "sites": [["Rb", "2e", 0, 0.3911, 0.25], ["Cr", "2b", 0.5, 0.5, 0], ["V", "4g", 0.3305, 0.0036, 0.1239], ["O", "2f", 0.5, 0.7144, 0.25], ["O", "4g", 0.1543, 0.1231, 0.6219], ["O", "4g", 0.2966, 0.3219, 0.0214], ["O", "4g", 0.3886, 0.1593, 0.3882]], "relaxed_in": "r²SCAN+U (U = 1 eV on Cr and 1 eV on V)", "starting_structure": "a calculated one from the Materials Project"}, "ground_state": {"method": "r²SCAN+U", "program": "dft", "energy_above_hull_meV_per_atom": 4, "magnetic_order": "ferromagnetic", "kind_of_order_is_decided_in_this_method": false}, "notes_on_the_results": {"notes": ["Every transition is moved up by 1.39 eV, which makes the least direct gap 3.29 eV, as in HSE06. The band gap in HSE06 is 3.12 eV, and without a phonon or the flip of a spin nothing is absorbed between the two.", "The transition across r²SCAN+U's least direct gap, at Γ, is forbidden or nearly so: its Kane energy 2|p|²/m is under 0.01 eV. The first transition at that point whose mean Kane energy is 1 eV or more lies 2.32 eV higher.", "Some polarisation reaches 1 per μm at 3.35 eV, and at 3.59 eV all of them do, a spread of 0.24 eV. The first polarisation lies at 19° from c and the last perpendicular to the bc plane, 71° apart.", "Up to 10 eV, the mean ε₂, smoothed, has peaks of 1.5 at 3.8 eV, 5.5 at 6.0 eV and 5.8 at 8.2 eV.", "Sunlight (AM1.5G) offers 1.3 mA/cm² above the band gap of 3.12 eV, of which a film 500 nm thick on a mirror, with no reflection at its front, absorbs 0.7 by direct transitions. With only the radiative loss of a perfect absorber with that gap, a film's efficiency would be 1.7%.", "The remaining notes are on the crystal's structure and ground state.", "The magnetic order is undecided, since the lowest states are too close to rank with confidence."]}, "run_times": {"this_property": ["HSE06 single point with band energies (22 atoms, 45 k-points, bands at 10 k-points, spin-polarised): 87 s on 16 vCPUs (AMD EPYC).", "r²SCAN+U single point with independent-particle optics, 2 runs (22 atoms, 192 k-points, spin-polarised): 61 s (1 k-point for the optics, 61 empty bands) and 20 min (92 empty bands) on 16 vCPUs (AMD EPYC).", "Together these used 5.9 vCPU-hours."]}}